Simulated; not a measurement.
{"formula": "HfTiO4", "space_group": "P-1", "property": "point defect", "of": {"defect": "Hf vacancy"}, "method": {"name": "r²SCAN supercell at one k-point, searched from several starting structures in PBEsol, corrected for its size, and set against HSE06's band edges, with the energies of the states that are stable or nearly so from a larger supercell of 192 atoms", "program": "VASP 6.6.1, with our DFT code for the band edges and the permittivity, and pydefect 0.10.1 for the correction", "known_error": "This sort of defect wasn't checked systematically, but donors' levels deeper than 0.1 eV were 0.4 eV from measured ones on average, and anion vacancies' 0.6 eV; formation energies were 0.5 eV off for Schottky and Frenkel pairs, nearly all in halides, and a like calculation of neutral oxygen vacancies was 0.8 eV off; those tests had no larger supercell."}, "notes": ["Charges from +4 to −4 were calculated, in a supercell of 96 atoms whose images lie 10.7 Å apart. There, at one mean-value k-point, away from Γ, VASP relaxed 93 defect structures with PBEsol, and then, with r²SCAN, the best at each charge that the defect held. A relaxation stops, often at its first step in the second functional, once it is predicted to gain under 4 meV more in the first or 8 meV in the second, and that gain is counted. One that runs out of steps may have up to 50 meV left. The size correction (after Kumagai and Oba) uses a static permittivity of 18 to 30 by axis.", "At a charge of −2 or above, the vacancy's holes can bond the anions around it in many ways. So further starting structures brought those anions together, or moved one towards the empty site. The most promising new structures, if any, were also relaxed in r²SCAN, and count where it finds them clearly lower. A still lower one isn't ruled out.", "The remaining notes are on the crystal's structure and ground state.", "In a wide-gap oxide of Ti, V, Nb, Ta, Mo or W, the gap in r²SCAN is typically 0 to 15% below the measured edge of absorption, by our tests."], "structure": {"cell": {"a": 4.88, "b": 5.021, "c": 5.354, "alpha": 94.65, "beta": 92.22, "gamma": 94.22}, "sites": [["Hf", "2i", 0.0248, 0.2801, 0.2184], ["Ti", "2i", 0.473, 0.2427, 0.6911], ["O", "2i", 0.218, 0.0831, 0.8826], ["O", "2i", 0.2474, 0.5915, 0.0779], ["O", "2i", 0.2557, 0.524, 0.5628], ["O", "2i", 0.291, 0.0434, 0.3849]], "relaxed_in": "r²SCAN", "starting_structure": "an ordered model of a disordered alloy, made by putting other elements into a structure from the Materials Project or the Crystallography Open Database and relaxing it with the learned potential PET-OMat"}, "values": {"host_band_gap_eV": 4.92, "stable_charges": null, "transition_levels": [{"charges": "+3/+2", "above_valence_band_eV": 0.75, "below_conduction_band_eV": 4.17}, {"charges": "+2/+1", "above_valence_band_eV": null, "below_conduction_band_eV": null}, {"charges": "+1/0", "above_valence_band_eV": null, "below_conduction_band_eV": null}, {"charges": "0/-4", "above_valence_band_eV": null, "below_conduction_band_eV": null}], "formation_energy_with_fermi_level_at_valence_band_top_eV": {"+4": 4.15, "+3": 4.02, "+2": 4.77, "+1": 5.55, "0": null, "-1": 8.39, "-2": 10.47, "-3": 12.2, "-4": 13.63}, "formation_energy_with_fermi_level_in_mid_gap_eV": 3.8, "growth_for_these_energies": {"favours_the_defect": "most", "chemical_potentials_from_elements_at_0_K_eV": {"Hf": -9.21}, "in_equilibrium_with": ["the phases into which the crystal would decompose, in its place", "O₂ gas at 1000 K and 1 bar", "solid HfO₂ from the Materials Project"]}, "opposite_growth": {"chemical_potentials_from_elements_at_0_K_eV": {"Hf": -3.4}, "in_equilibrium_with": ["the phases into which the crystal would decompose, in its place", "solid HfO₂ from the Materials Project", "solid TiO₂ from the Materials Project", "solid Ti₅O₉"], "adds_to_formation_energy_eV": 5.8}, "unpaired_electrons": {"+3": 1, "+2": 0, "+1": 1, "0": 2, "-4": 0}}, "ground_state": {"method": "r²SCAN", "program": "our DFT code", "energy_above_hull_meV_per_atom": 16, "magnetic_order": "none"}, "notes_on_the_results": {"notes": ["Aligned by the mean electrostatic potential, HSE06's valence-band top lies 0.67 eV below r²SCAN's, and its conduction-band bottom 0.63 eV above r²SCAN's, whose gap is 3.61 eV with the supercell's settings. These values leave out spin–orbit coupling, which hardly changes the ground state's gap. Unless it is said below, a deep level stays put while those edges move, so its depth changes by that edge's shift.", "With r²SCAN, VASP also relaxed the states that are stable or nearly so in a larger supercell, of 192 atoms whose images lie 13.5 Å apart, and corrected them likewise. That changed their energies by +0.44 eV at +4, +0.19 eV at +3, +0.14 eV at +2, +0.06 eV at +1, −0.02 eV at 0, +0.02 eV at −1, +0.01 eV at −2, +0.02 eV at −3 and +0.08 eV at −4. The results include those changes, while the structures, the relaxation that follows a capture and any other state's energy are the first cell's. Counting from the valence-band top, the first cell alone gave (+4/+3) at 0.11 eV; (+3/+2) at 0.80 eV; (+2/+1) at 0.86 eV; (+1/0) at 1.14 eV; (0/−4) at 1.73 eV. Not all of that is settled.", "At a charge of −4, its 7 nearest O (at first 2.05 to 2.33 Å away) move by 0.1 to 0.3 Å outwards. At a charge of 0, with two unpaired electrons and 94% of the atoms' spin on two O, one O atom nearby moves 1.2 Å towards the site, and then has 1 O at 1.22 Å, while one other O atom moves 0.7 Å towards the site. At a charge of +1, with one unpaired electron and 70% of the atoms' spin on two O, one O atom nearby moves 2.0 Å, into the empty site, and then has 2 O at 1.33 to 1.41 Å. At a charge of +2, one O atom nearby moves 1.8 Å, into the empty site, and then has 2 O at 1.41 to 1.46 Å, while one other O atom moves 1.2 Å towards the site, and 4 atoms have between them formed 3 O–O bonds of 1.41 to 1.46 Å. At a charge of +3, with one unpaired electron and 59% of the atoms' spin on one O, one O atom nearby moves 1.8 Å, into the empty site, and then has 2 O at 1.41 to 1.46 Å, while one other O atom moves 1.2 Å towards the site, and 4 atoms have between them formed 3 O–O bonds of 1.41 to 1.46 Å.", "At a charge of +4 it or the atoms near it can rearrange, but the best such structure that was found misses being stable by 0.13 eV where it comes nearest: one O atom nearby moves 1.5 Å towards the site, and then has 1 O at 1.29 Å, while one other O atom moves 1.3 Å towards the site, and 4 atoms have between them formed 2 O–O bonds of 1.26 to 1.29 Å.", "These energies put the crystal 16 meV per atom above its competing phases of other formulas, which is within the functional's error, so it is taken as level with them, which narrows the chemical potentials' range or fixes them.", "The following capture's numbers are only for information, and aren't settled, since the energy of one of its two charges isn't. At a charge of 0 the defect can capture an electron from the conduction-band bottom, which frees 3.14 eV. The atoms then move, by 6.1 amu^½ Å in mass-weighted distance, and give 2.00 eV to phonons, so the emission peaks at 1.14 eV. Of that relaxation, 0.29 eV is the correction for the cell's size, mostly for the ions' polarisation beyond it. The motion and its forces are only those within the cell. By the forces that set off that motion, the phonons' mean energy is 68 meV, and so the Huang–Rhys factor is 29. That makes the band 0.87 eV wide at half its height in the cold, and 0.93 eV at 300 K. The two states' parabolas cross 0.16 eV up, which is the classical barrier to capture without light. Any error in HSE06's gap passes into these energies. This capture is at the level (0/−1), 1.78 eV above the valence-band top and 3.14 eV below the conduction-band bottom. That isn't among the levels above, since the state at a charge of −1 misses being stable by 0.02 eV where it comes nearest. In that state, with one unpaired electron and 89% of the atoms' spin on two O, one O atom nearby moves 1.1 Å, and then has 1 O at 1.33 Å, while one other O atom moves 0.6 Å.", "A separate search, for the crystal's neutral vacancies, which our DFT code relaxed from a learned potential's guesses, found this defect lower without the larger supercell, with a formation energy at the valence-band top of 6.07 eV at a charge of 0. So which charges are stable isn't settled, nor is any level or energy that this undercuts. With the Fermi level at the valence-band top, Ti on Hf's site and a distant vacancy of Ti together cost 2.4 eV less, so there this vacancy may turn into such a pair.", "These numbers aren't settled, and are only for information. The charges that came out stable are +3, +2, +1, 0 and −4. With the Fermi level at the valence-band top, the formation energy came out at 6.62 eV at a charge of 0. Counted from the valence-band top, the runs put the level (+2/+1) at 0.78 eV, the level (+1/0) at 1.06 eV and the level (0/−4) at 1.75 eV.", "O₂ is taken as no richer than at 1000 K and 1 bar, and all else is at 0 K. With the Fermi level less than 1.51 eV below the conduction-band bottom its energy is below zero, so it would form until it had pushed the Fermi level back.", "The size correction reaches 1.9 eV in the first supercell, so the energy at a charge of −4 is less sure. The charge +2 is stable by only 0.02 eV, which is within this method's error, so it may not be stable at all. Each charge's spin was chosen at a k-point that splits degenerate levels, and in PBEsol unless another came close there, so a higher one may be the true one. Only the nearest neighbours are listed, so longer bonds may be left out. In such a compound of Ti, HSE06's gap may be too wide as well as too narrow, and the levels' depths err with it. The edges' error also passes into the formation energies of charged states, and of those with a shallow or localised carrier."]}, "run_times": {"this_property": ["Our DFT code, r²SCAN single point (12 atoms, 80 k-points): 9 s on 4 vCPUs (Intel Xeon 6975P-C).", "Our DFT code, HSE06 single point with band energies (12 atoms, 48 k-points, bands at 8 k-points): 93 s on 16 vCPUs (AMD EPYC).", "Our DFT code, r²SCAN single point with band energies (12 atoms, 160 k-points, bands at 4 k-points): 17 s on 4 vCPUs (Intel Xeon 6975P-C).", "Our DFT code, r²SCAN DFPT Γ-point phonons, permittivity and Born charges with their ground state (12 atoms, 80 k-points, further k-points of its own for the field's response): 1.7 min on 4 vCPUs (Intel Xeon Platinum 8488C).", "pydefect, finite-size charge corrections, 108 runs: 2 to 7 s each on 4 vCPUs, summing to 4.2 min.", "Its runs, timed or not, include those on the perfect crystal, and any on an element, but not those behind its hull of competing phases."]}}